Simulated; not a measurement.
{"formula": "Sc5SbTe4", "space_group": "I4/m", "property": "Bader charges", "method": {"name": "r²SCAN+rVV10, with Bader's analysis of the density", "program": "our DFT code", "known_error": "In our tests on over 100 crystals, our DFT code's and VASP's mean charges of an element differed by 0.01 e in the median, and by about 0.3 e at most, in perchlorates, where our DFT code's match a calculation with all the electrons."}, "notes": ["A Bader charge is not an oxidation state: in a salt it's usually smaller, and in an alloy it also counts how the atoms share the space.", "Our own script averages the atoms' charges, and gives any maximum of the density on a bond between two like atoms of a non-metal or metalloid to those atoms.", "Electrons between the atoms, as in an electride, count as an atom's unless the density has a maximum there.", "The values leave out spin–orbit coupling."], "values": {"mean_charges_e": {"Sc": 1.53, "Sb": -1.79, "Te": -1.46}, "mean_basin_volumes_Å3": {"Sc": 12.5, "Sb": 38.3, "Te": 37.8}}, "structure": {"cell": {"a": 9.273, "c": 5.858}, "sites": [["Sc", "2a", 0, 0, 0], ["Sc", "8h", 0.2092, 0.4001, 0], ["Sb", "2b", 0, 0, 0.5], ["Te", "8h", 0.0968, 0.6976, 0]], "relaxed_in": "r²SCAN+rVV10", "starting_structure": "a calculated one from the Alexandria database"}, "ground_state": {"method": "r²SCAN+rVV10", "program": "our DFT code", "energy_above_hull_meV_per_atom": 53, "magnetic_order": "none"}, "run_times": {"this_property": ["Our DFT code, r²SCAN+rVV10 single point with Bader charges (10 atoms, 360 k-points): 12 s on 16 vCPUs (AMD EPYC)."]}}